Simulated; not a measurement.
{"formula": "Hf4C2TeSe", "space_group": "P-6m2", "property": "plasma frequency and Fermi velocity", "method": {"name": "r²SCAN", "program": "The DFT code and BoltzTraP2 26.3.1", "known_error": "In our tests on 28 metals, its plasma frequencies missed the measured ones by 13% in the median and were mostly too high, most of all in the magnets Fe and FeSn, at 1.7 and 2.6 times the measured."}, "notes": ["BoltzTraP2 interpolated the bands from 350 irreducible k-points. The sums over the Fermi surface are at 300 K, without spin–orbit coupling. The plasma frequency is Drude's, unscreened. All electrons are taken to have one mean free path λ, which isn't calculated. Correlations that make electrons heavier are left out."], "values": {"plasma_frequency_eV": 3.29, "rms_fermi_velocity_1e5_m_per_s": 6.46, "resistivity_times_mean_free_path_1e-16_ohm_m2": 30.4, "lowest_plasma_frequency_eV": 2.56, "highest_plasma_frequency_eV": 3.6, "resistivity_times_mean_free_path_along_best_axis_1e-16_ohm_m2": 25.0, "resistivity_times_mean_free_path_along_worst_axis_1e-16_ohm_m2": 53.7}, "structure": {"cell": {"a": 3.478, "c": 12.756}, "sites": [["Hf", "2g", 0, 0, 0.3492], ["Hf", "2h", "1/3", "2/3", 0.1676], ["C", "2i", "2/3", "1/3", 0.2594], ["Te", "1a", 0, 0, 0], ["Se", "1d", "1/3", "2/3", 0.5]], "relaxed_in": "r²SCAN", "starting_structure": "a calculated one from the Open Quantum Materials Database"}, "ground_state": {"method": "r²SCAN", "program": "dft", "energy_above_hull_meV_per_atom": 16, "magnetic_order": "none"}, "notes_on_the_results": {"notes": ["The plasma frequency is 3.60 eV in the ab plane and 2.56 along c, with a root mean square of 3.29. On their own k-mesh, these sums have 0.17 states per eV and atom at the Fermi level.", "The resistivity times λ is 25.0 × 10⁻¹⁶ Ω m² in the ab plane and 53.7 along c, with a harmonic mean of 30.4."]}, "run_times": {"this_property": ["r²SCAN single point with band energies, 2 runs (8 atoms, 363 k-points): 23 s (bands at 63 k-points) and 33 s (bands at 160 k-points) on 4 vCPUs (AMD EPYC).", "r²SCAN single point with band energies, 3 runs (8 atoms, 363 k-points): from 19 s to 23 s (both of those: bands at 320 k-points) on 16 vCPUs (AMD EPYC), summing to 62 s.", "BoltzTraP2, band interpolation and Boltzmann transport, 3 runs (8 atoms, 7 bands): from 10 s (160 irreducible k-points) to 14 s (63 irreducible k-points) on 4 vCPUs (Intel Xeon), summing to 37 s.", "Together these used 23 vCPU-minutes."]}}